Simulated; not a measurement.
{"formula": "Cs2LiMnO4", "space_group": "Cmc2_1", "property": "refractive index and optical absorption", "method": {"name": "r²SCAN+U by independent particles, moved to HSE06's gap, without excitons, local fields, phonons or spin–orbit coupling", "program": "dft", "known_error": "We have no test on magnets, and in our tests on 54 other crystals with direct gaps over 1.2 eV, it missed the refractive index measured below the gap by 3% on average."}, "notes": ["In a magnet one shift for all transitions is crude, and those within an ion's own shell, which colour many such crystals, are missing.", "The onsets share the error of HSE06's gap. In our tests on 44 magnetic insulators of 3d metals, HSE06 missed the measured gap, mostly an edge of absorption, by 0.7 eV on average, and was usually too wide.", "Coordinates of k are in the reciprocal axes of the conventional cell.", "The remaining notes are on the crystal's structure and ground state.", "In our tests on oxides, the gap in r²SCAN with a U missed measured ones by 0.5 eV on average, and was about as often too wide as too narrow.", "r²SCAN+U can choose the wrong magnetic order, or give one to a crystal that really has none."], "caution": "The crystal's structure or ground state is in some doubt; see the notes after the results.", "values": {"refractive_index_at_long_wavelengths": 1.81, "electronic_permittivity": 3.28, "refractive_index_at_589_nm": 1.86, "refractive_index_at_589_nm_by_polarisation": {"along a": 1.87, "along b": 1.83, "along c": 1.86}, "birefringence_at_long_wavelengths": 0.034, "birefringence_at_589_nm": 0.041, "abbe_number": 25, "onset_of_direct_absorption_at_1_per_μm_eV": 3.77, "onset_above_band_gap_eV": 0.08, "onset_of_direct_absorption_at_10_per_μm_eV": 3.89, "direct_absorption_at_589_nm_per_μm": 0, "efficiency_of_an_ideal_solar_cell_0.5_μm_thick_by_direct_absorption_percent": 0.3}, "structure": {"cell": {"a": 5.985, "b": 12.121, "c": 8.179}, "sites": [["Cs", "4a", 0, 0.0707, 0], ["Cs", "4a", 0, 0.3934, 0.1406], ["Li", "4a", 0, 0.2079, 0.4192], ["Mn", "4a", 0, 0.3017, 0.7005], ["O", "4a", 0, 0.1647, 0.6525], ["O", "4a", 0, 0.3611, 0.5121], ["O", "8b", 0.2339, 0.3366, 0.8036]], "relaxed_in": "r²SCAN+U (U = 1.7 eV on Mn)", "starting_structure": "a calculated one from the Materials Project"}, "ground_state": {"method": "r²SCAN+U", "program": "dft", "energy_above_hull_meV_per_atom": 0, "magnetic_order": "antiferromagnetic", "kind_of_order_is_decided_in_this_method": false}, "notes_on_the_results": {"notes": ["Every transition is moved up by 1.42 eV, which makes the least direct gap 3.75 eV, as in HSE06. The band gap in HSE06 is 3.69 eV, and without phonons nothing is absorbed between the two.", "The transition across r²SCAN+U's least direct gap, at the zone-boundary point k = (0, 0, 0.5), is forbidden or nearly so: its Kane energy 2|p|²/m is under 0.01 eV. The first transition at that point whose mean Kane energy is 1 eV or more lies 2.65 eV higher.", "Some polarisation reaches 1 per μm at 3.76 eV, and at 3.85 eV all of them do, a spread of 0.09 eV. By axis, it is first reached at 3.76 eV along a, 3.82 eV along b and 3.85 eV along c.", "Up to 11 eV, the mean ε₂, smoothed, has 5 peaks, of which the lowest in energy and the most prominent are 1.5 at 4.0 eV, 3.5 at 6.4 eV, 4.5 at 7.5 eV and 4.3 at 8.6 eV.", "The remaining notes are on the crystal's structure and ground state.", "The magnetic order is undecided, since the lowest states are too close to rank with confidence.", "The gap depends on the order: in r²SCAN+U and on the same k-points, another state, with a net moment of 2.0 μB per formula unit, has a gap that is 0.06 eV narrower."]}, "run_times": {"this_property": ["HSE06 single point (16 atoms, 32 k-points, spin-polarised): 43 s on 16 vCPUs (Intel Xeon 6975P-C).", "r²SCAN+U single point with independent-particle optics, 2 runs (16 atoms, 160 k-points, spin-polarised): 62 s (1 k-point for the optics, 36 empty bands) and 17 min (69 empty bands) on 16 vCPUs (AMD EPYC).", "Together these used 4.9 vCPU-hours."]}}